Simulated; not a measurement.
{"property": "adsorption energy beyond DFT", "adsorbate": "NH2", "adsorbate_name": "amino radical", "adsorbate_formula": "H2N", "surface": "bare Ir(111)", "series": ["Adsorption of NHx on bare Ir(111), changing the number of H", "Adsorption of the radicals CH3, NH2, OH and F on bare Ir(111), changing the element", "Adsorption of NH2 on the close-packed faces of bare metals, changing the metal"], "definition": "The energy of the slab with one adsorbate, less those of the relaxed clean slab and the free adsorbate, so that a negative one means binding. It has no zero-point, thermal or spin–orbit term.", "slab": "The slab was cut from the bulk crystal, with 4 atomic layers. The lowest 2 are held at the bulk's places. Its cell has 64 Ir, and one adsorbate on one side, which is 0.98 per nm².", "structures": "A value beyond DFT is from single points on r²SCAN+rVV10's lattice and structures, and not at its own minimum. The structure with the adsorbate is the lowest found in which it stays whole, from poses that learned potentials proposed. Its N is bonded to 2 Ir of the surface.", "methods": {"RPA": "Exact exchange and the RPA's correlation on PBEsol's orbitals, with PAW, cutoffs of 570 eV for the orbitals and 200 eV for the response, and the DFT code's own corrections for that cutoff and for the mesh. It takes the whole slab, without spin, in a cell 22 Å high, with a shifted 2×2 mesh, and the free adsorbate in a box, spin-polarised, with 1 unpaired electron. The slab has Fermi–Dirac smearing of 0.1 eV.", "the functionals": "Plane-wave PAW DFT, with a dipole correction and Gaussian smearing of 0.2 eV, extrapolated to none. r²SCAN+rVV10 relaxed the slabs at a cutoff of 570 eV with a shifted 2×2 mesh, and their energies are single points with a shifted 3×3 mesh. rev-vdW-DF2, vdW-DF2 and RPBE each relaxed the lowest structure and its references again, with no search of its own (so a looser form may be lower in it) and with the slab scaled to its own lattice, at 510 eV (570 for vdW-DF2). The free adsorbate is in a box, at Γ with 0.01 eV of smearing. The DFT code's cutoffs are the middle of a smooth edge, and its single points have its search for lower electronic states. The slab's runs have no spin, and that with the adsorbate was tested for a magnetic state."}, "known_errors": {"beyond DFT": "Against 14 measured energies of H, O, I, CH₃, CO and NO on late transition metals, RPA erred by 0.12 eV (6%) on average, which met our marks; r²SCAN+rVV10 erred by 0.54 eV (27%) in the same cases. In tests of convergence alone, a finer mesh or a higher response cutoff moved the RPA by 0.01 eV (1%) on average.", "the functionals": "Against 21 measured energies of atoms, CH₃, CO and NO on late transition metals, most at a higher coverage than ours, r²SCAN+rVV10 failed our check. It missed them by 0.55 eV on average (23% of their mean), always binding too strongly, and changes between like cases by 0.14 eV (38%). The other methods' errors in the energies were 20% in rev-vdW-DF2, 8% in vdW-DF2 and 8% in RPBE. For CO and NO alone r²SCAN+rVV10's error was 51%, and it put CO on another site on 4 of 5 metals where it is measured on top. Against the RPA on its own structures, on Cu, Ru, Mo and TiN, r²SCAN+rVV10 bound molecules more strongly by 0.42 eV on average (44%, in 38 cases), and atoms and radicals by 0.45 eV (12%, in 17). rev-vdW-DF2 did so by 21% and 13%. In 70 random cases, two searches that were at least as thorough as this one differed by over 0.05 eV in five (by up to 1.2 eV, or about 50%), and in a sixth only one of them found a minimum with the molecule whole. So a lower structure is missed in a few per cent or more. In 25 cases, 1.3 to 2 times the area moved the energy by 0.02 eV on average (1%), and 0.19 at most. On ten metallic faces two more held layers moved CO's and O's energies by 0.06 eV on average (2%), and by 0.13 at most. "}, "adsorption_energy_eV": {"RPA": -2.73, "r²SCAN+rVV10": -2.96, "rev-vdW-DF2": -3.01, "vdW-DF2": -2.39, "RPBE": -2.36}, "agreement": "All the methods agree on the sign.", "structure": {"about": "In Å, from the slab's nearest atom, with z along the outward normal.", "cell_ang": [[10.844, 0.0, 0.0], [-5.422, 9.391, 0.0], [0.0, 0.0, 24.0]], "adsorbate": ["N -0.63 1.18 1.59", "H 0.09 1.60 2.17", "H -1.35 0.77 2.18"], "nearest_atoms_of_the_slab": ["Ir 0.00 0.00 0.00", "Ir -1.34 2.33 0.00", "Ir 1.44 2.38 -0.14", "Ir -2.76 -0.04 -0.13", "Ir 2.74 0.00 -0.10", "Ir 0.02 4.70 -0.10", "Ir -4.06 2.34 -0.10", "Ir -1.34 -2.36 -0.11", "Ir -1.34 0.78 -2.27", "Ir 0.01 3.12 -2.27"]}, "run_times": ["the RPA on PBEsol's orbitals, in the DFT code, 2 runs (64 to 67 atoms): 170 to 178 s each on one H200.", "the RPA on PBEsol's orbitals, for the free adsorbate, in the DFT code (3 atoms): 16 s on one H100."]}